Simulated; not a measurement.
{"formula": "AgAuF", "space_group": "P3m1", "property": "optical response and colour of a metal", "method": {"name": "r²SCAN", "program": "dft", "known_error": "In our tests on 21 metals, its reflectance near 633 nm missed the measured one by 4 percentage points in the median, but by 19 to 28 in copper, TiN and AuAl₂, and in an earlier test by 38 in VN."}, "notes": ["The spectrum is that of independent particles, without local fields or spin–orbit coupling. The free electrons' damping isn't calculated, but taken as 0.1 eV. The transitions between bands are smeared by 0.1 eV, and their lifetimes, which would smooth peaks and dips, are left out.", "A reflectance is a flat surface's at normal incidence, and the colour is that of its mirror reflection in daylight. They and ε are means over polarisations. The film is free-standing and has that mean ε, and the sunlight is AM1.5G. The sphere is far smaller than the wavelength, and a value for a range is a mean over photon energy.", "r²SCAN puts the filled d bands of Ag and Au too high, so any transitions from them begin too low, in a true metal by some tenths of an eV.", "The lowest plasmon is taken as the first energy at which ε₁ rises through zero with an ε₂ under 2, or under 5 if that zero is sharp."], "values": {"unscreened_plasma_energy_of_free_electrons_eV": 4.65, "least_unscreened_plasma_energy_over_polarisations_eV": 2.27, "polarisation_of_plasmon_and_onset": "across c", "lowest_plasmon_eV": null, "interband_onset_eV": 1.44, "reflectance_percent": {"450 nm": 31, "550 nm": 33, "633 nm": 33, "650 nm": 32}, "permittivity_at_633_nm": {"ε1": 4.1, "ε2": 6.3}, "interband_ε2": {"0.5 eV": 0.0, "0.75 eV": 0.0, "1 eV": 0.0, "1.25 eV": 0.03, "1.5 eV": 1.4, "2 eV": 6.0, "3 eV": 6.8, "5 eV": 3.6}, "colour_CIELAB": {"L*": 64, "a*": -1, "b*": 2, "C*": 2}, "sunlight_absorbed_by_an_opaque_piece_percent": 55, "daylight_through_a_10_nm_film_percent": 54, "width_of_hyperbolic_range_eV": 0.66, "absorption_of_a_small_sphere_in_water_um2_per_um3": {"400 to 700 nm": 21, "700 to 1350 nm": 14}, "mean_interband_ε2_from_800_to_2500_nm": 0.2}, "structure": {"cell": {"a": 2.952, "c": 5.942}, "sites": [["Ag", "1a", 0, 0, 0], ["Au", "1b", "1/3", "2/3", 0.378], ["F", "1c", "2/3", "1/3", 0.7227]], "relaxed_in": "r²SCAN", "starting_structure": "a calculated one from the Alexandria database"}, "ground_state": {"method": "r²SCAN", "program": "dft", "energy_above_hull_meV_per_atom": 76, "magnetic_order": "none"}, "notes_on_the_results": {"notes": ["The free electrons' plasma energy is 4.65 eV (5.5 across c and 2.3 along c). The plasmon is given for light polarised across c, where the crystal conducts best. That polarisation's ε₁ first rises through zero at 1.58 eV, but with an ε₂ of 3.5 that is too damped to count as a plasmon. With such a loss a zero counts only if its width is under a fifth of its energy, and this one's width is 0.43 eV. That polarisation has no plasmon up to 24 eV. By axis, the lowest plasmons are: none under 8 eV (a zero at 1.58 eV is too damped) across c and 0.75 eV along c.", "Up to 8 eV, the mean ε₂ of the transitions between bands has a local peak of 6.9 at 3.3 eV. For light polarised across c, the ε₂ of the transitions between bands first reaches 1 at 1.44 eV.", "At 633 nm, depending on the polarisation, it reflects 34% across c and 29% along c, a contrast of 5 points.", "Between 0.5 and 5 eV, a small sphere of it in water absorbs with its most prominent peak at 1.41 eV, where its cross-section for each volume is 55 μm² per μm³ and ε is −3.9 + 1.8i for the polarisation that absorbs most. The sphere's plasmon needs ε₁ near −3.5 and a small ε₂.", "From 0.80 eV to 1.46 eV the crystal is hyperbolic: ε₁ is negative for one polarisation and positive for another, and in both larger in size than ε₂. The loss matters least at 1.01 eV, where ε is −20 + 2.9i across c and 4.4 + 0.50i along c. Its lower end is set by the positive ε₁, and just beyond it ε is 0.92 + 1.0i along c. Its upper end is set by the negative ε₁, and just beyond it ε is −2.2 + 2.3i across c."]}, "run_times": {"this_property": ["r²SCAN single point with independent-particle optics (3 atoms, 1,800 k-points, 38 bands, k·p interpolation between the k-points): 31 s on 4 vCPUs (AMD EPYC)."]}}